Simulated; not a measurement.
{"formula": "Ag", "space_group": "Fm-3m", "property": "a first look at the mean thermal expansion and, from orthorhombic up, each axis's", "method": {"name": "quasi-harmonic phonons in a learned potential, starting from the crystal as relaxed in r²SCAN", "program": "the learned potential PET-OMat", "settings": {"potential": "PET-OMat"}, "run_in": "PET-OMat", "by_quantity": ["bulk modulus: PET-OMat, Reuss's bound at 300 K, on a structure that the potential relaxed and DFT didn't", "Grüneisen parameter, linear thermal expansion: PET-OMat, quasi-harmonic to first order, on a structure that the potential relaxed and DFT didn't, at 300 K", "heat capacity: PET-OMat, quasi-harmonic to first order, at constant pressure, on a structure that the potential relaxed and DFT didn't, at 300 K"], "in_general": "The potential, not DFT, relaxes the crystal, whose phonons are calculated with it pulled and pushed. Grüneisen's relation gives the expansion, at the volume of 0 K. A potential's phonons can change erratically with strain. Which axis expands most is often wrong. The potential gives the forces and stresses. Our own scripts relax the crystal and take its compliance and force constants by finite differences, phonopy interpolates those, and the scripts sum over the modes.", "caveats": ["This first-order formula was chosen here over the full quasi-harmonic one because it matched measured expansions better, and this crystal may have been among those compared."]}, "notes": ["Thermal expansion, quasi-harmonic to first order, in the learned potential PET-OMat, which learned PBE. The potential itself relaxed the crystal, to 17.87 Å³ per atom, and every value here is for that structure, which DFT didn't relax. The phonons are on a dense mesh, with the crystal pulled and pushed a little. It leaves out electrons, spins, defects, melting and other changes of phase, and any anharmonicity beyond the modes' shift with strain."], "structure": {"cell": {"a": 4.105}, "sites": [["Ag", "4a", 0, 0, 0]], "relaxed_in": "r²SCAN", "starting_structure": "a measured one from the Crystallography Open Database"}, "values": {"mean_linear_thermal_expansion_at_300_K_by_a_learned_potential_in_10⁻⁶/K": 24.4, "mean_linear_thermal_expansion_from_300_to_1000_K_by_a_learned_potential_in_10⁻⁶/K": null, "mean_Grüneisen_parameter_at_300_K_by_a_learned_potential": 2.69, "thermal_pressure_coefficient_at_300_K_by_a_learned_potential_in_MPa/K": 6.08, "Reuss_bulk_modulus_at_300_K_by_a_learned_potential_in_GPa": "79.0 (and 84.4 at 0 K without vibrations)", "heat_capacity_at_constant_pressure_at_300_K_by_a_learned_potential_in_J/(K·mol_of_atoms)": 25.9, "thermal_expansion_along_a_at_300_K_by_a_learned_potential_in_10⁻⁶/K": 24.4, "thermal_expansion_along_b_at_300_K_by_a_learned_potential_in_10⁻⁶/K": 24.4, "thermal_expansion_along_c_at_300_K_by_a_learned_potential_in_10⁻⁶/K": 24.4}, "notes_on_the_results": {"notes": ["At 300 K the mean linear coefficient is 24.4 × 10⁻⁶/K. The mean coefficient is 20.8 at 100 K, 23.8 at 200 K, 24.6 at 400 K, 24.7 at 500 K and 24.8 at 700 K. By 1000 K its mean length has changed by over 1.7%, beyond which this first-order theory isn't trusted. At face value, and if the crystal stays solid, it gives an average of 24.7 from 300 to 1000 K, which isn't counted as a result. The modes and the stiffness are kept as at 0 K, so a real crystal's coefficient usually rises further when hot.", "At 300 K the coefficient is the mean Grüneisen parameter, 2.69, times the heat capacity, 2.26 J/(K cm³), over three times the bulk modulus, 83.1 GPa by Reuss's bound, all at the volume that zero-point motion gives at 0 K. The first two multiply to the thermal pressure coefficient, by which the pressure rises at fixed volume: 6.08 MPa/K.", "The lowest third of the modes, at 63 cm⁻¹ on average, have a Grüneisen parameter of 2.53, and add 7.7 × 10⁻⁶/K to the mean coefficient. For the middle third (96 cm⁻¹) those are 2.73 and 8.3, and for the highest (136 cm⁻¹) 2.81 and 8.4.", "Zero-point motion changes the static crystal's volume by +0.53%, and warming to 300 K by a further +1.77%. That takes the bulk modulus from the static crystal's 84.4 GPa to 79.0. The heat capacity at 300 K is 24.4 J/(K·mol of atoms) at constant volume, and 25.9 at constant pressure."]}, "run_times": {"this_calculation": ["The learned potential PET-OMat, relaxation (1 atom): 10 s on 4 vCPUs (AMD EPYC).", "The learned potential PET-OMat, relaxation, and quasi-harmonic phonons in supercells (1-atom unit cell): 24 s on 4 vCPUs (AMD EPYC).", "Together these used 2.3 vCPU-minutes."]}}